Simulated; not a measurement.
{"formula": "Mg5Te4S", "space_group": "P3m1", "property": "refractive index and optical absorption", "method": {"name": "r²SCAN+rVV10 by independent particles, moved to HSE06's gap, without excitons, local fields, phonons or spin–orbit coupling", "program": "dft", "known_error": "In our tests on 54 crystals with direct gaps over 1.2 eV, it missed the refractive index measured below the gap by 3% on average, while Abbe numbers were about a quarter too high, and absorption near the edge was often only half the measured."}, "notes": ["If p, d or f levels of Te form a band edge, spin–orbit coupling mixes them, which can brighten a weak or forbidden transition, though not one that parity forbids, and can shrink the spread between polarisations.", "The onsets share the error of HSE06's gap. In our tests on 150 semiconductors to which it gave 1 to 4 eV, HSE06 missed the measured gap by 0.3 eV on average, and was up to about 1 eV too narrow in ionic ones.", "The remaining notes are on the crystal's structure and ground state.", "The gap in r²SCAN+rVV10 is typically 20 to 30% too narrow, by our tests.", "With spin–orbit coupling a gap in r²SCAN+rVV10 is usually too narrow, so it needn't be nearer the real one than the gap without."], "caution": "Some of these results are doubtful; see the notes after them.", "values": {"refractive_index_at_long_wavelengths": 2.23, "electronic_permittivity": 4.97, "refractive_index_at_589_nm": 2.35, "refractive_index_at_589_nm_by_polarisation": {"across c": 2.34, "along c": 2.38}, "birefringence_at_long_wavelengths": 0.032, "birefringence_at_589_nm": 0.044, "abbe_number": null, "onset_of_direct_absorption_at_1_per_μm_eV": 3.13, "onset_above_band_gap_eV": 0.66, "onset_of_direct_absorption_at_10_per_μm_eV": 4.42, "direct_absorption_at_589_nm_per_μm": 0, "efficiency_of_an_ideal_solar_cell_0.5_μm_thick_by_direct_absorption_percent": 3.9}, "structure": {"cell": {"a": 4.452, "c": 36.175}, "sites": [["Mg", "1a", 0, 0, 0], ["Mg", "1a", 0, 0, 0.1863], ["Mg", "1a", 0, 0, 0.3727], ["Mg", "1a", 0, 0, 0.5818], ["Mg", "1a", 0, 0, 0.791], ["Mg", "1b", "1/3", "2/3", 0.0814], ["Mg", "1b", "1/3", "2/3", 0.2677], ["Mg", "1b", "1/3", "2/3", 0.4772], ["Mg", "1b", "1/3", "2/3", 0.6864], ["Mg", "1b", "1/3", "2/3", 0.8956], ["Te", "1a", 0, 0, 0.1091], ["Te", "1a", 0, 0, 0.2955], ["Te", "1a", 0, 0, 0.5046], ["Te", "1a", 0, 0, 0.7137], ["Te", "1a", 0, 0, 0.9228], ["Te", "1b", "1/3", "2/3", 0.4], ["Te", "1b", "1/3", "2/3", 0.6092], ["Te", "1b", "1/3", "2/3", 0.8183], ["S", "1b", "1/3", "2/3", 0.0144], ["S", "1b", "1/3", "2/3", 0.2007]], "relaxed_in": "r²SCAN+rVV10", "starting_structure": "a calculated one from the Alexandria database"}, "ground_state": {"method": "r²SCAN+rVV10", "program": "dft", "energy_above_hull_meV_per_atom": 50, "magnetic_order": "none"}, "notes_on_the_results": {"notes": ["Every transition is moved up by 0.30 eV, which makes the least direct gap 2.46 eV, as in HSE06. That is also its band gap.", "The transition across r²SCAN+rVV10's least direct gap, at Γ, is weak: its Kane energy 2|p|²/m is 0.23 eV, as a mean over polarisations (0.35 across c and 0.00 along c). That is summed over the 2 transitions within about 0.03 eV of the lowest. The first transition at that point whose mean Kane energy is 1 eV or more lies 0.47 eV higher.", "Direct absorption that is under 1 per μm, but can still matter in a thick piece, begins at the least direct gap of 2.46 eV.", "Some polarisation reaches 1 per μm at 2.95 eV, and at 3.53 eV all of them do, a spread of 0.58 eV. By axis, it is first reached at 3.53 eV across c and 2.95 eV along c. In between, the strongest absorption falls back to 1.7 per μm, at 3.22 eV.", "Up to 9 eV, the mean ε₂, smoothed, has a peak of 13 at 5.4 eV.", "The mean index rises by 0.1003 from 656 to 486 nm, for an Abbe number of 13.5, which doesn't count, since the crystal absorbs at or near those wavelengths.", "Sunlight (AM1.5G) offers 6.7 mA/cm² above the band gap of 2.46 eV, of which a film 500 nm thick on a mirror, with no reflection at its front, absorbs 2.0. With only the radiative loss of a perfect absorber with that gap, a film's efficiency would be 3.9%.", "Spin–orbit coupling, which is left out, narrows the least direct gap by 0.29 eV, and may move the onsets by as much."]}, "run_times": {"this_property": ["HSE06 single point with band energies (20 atoms, 25 k-points, bands at 1 k-point): 68 s on 16 vCPUs (AMD EPYC).", "r²SCAN+rVV10 single point with independent-particle optics, 2 runs (20 atoms, 49 k-points): 82 s (1 k-point for the optics, 39 empty bands) and 23 min (108 empty bands) on 4 vCPUs (AMD EPYC).", "Together these used 1.9 vCPU-hours."]}}